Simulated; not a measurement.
{"formula": "CeNiPuO6", "space_group": "P-31c", "property": "altermagnetism and spin splitting", "method": {"name": "r²SCAN+U (U = 1 eV on Ce, 2.4 eV on Ni and 1 eV on Pu)", "program": "dft", "known_error": "Its classing of a given order agreed with a second analysis for all 137 antiferromagnets in our tests, so it is as sure as the calculated order and structure."}, "notes": ["These values belong to the calculated collinear order, which may well not be the real one, and another order would have others.", "The values leave out spin–orbit coupling.", "The remaining notes are on the crystal's structure and ground state.", "The moments on plutonium are the spins alone, without the orbital moment, which opposes the spin and is usually as large or larger. The real moments on plutonium, and their order, may be quite different, or they may vanish.", "In our tests on oxides, the gap in r²SCAN with a U missed measured ones by 0.5 eV on average, and was about as often too wide as too narrow.", "With spin–orbit coupling a gap in r²SCAN+U is usually too narrow, so it needn't be nearer the real one than the gap without.", "r²SCAN+U can choose the wrong magnetic order, or give one to a crystal that really has none."], "values": {"is_altermagnet": false, "largest_spin_moment_within_a_sphere_μB": 2.15}, "structure": {"cell": {"a": 5.249, "c": 10.065}, "sites": [["Ce", "2b", 0, 0, 0], ["Ni", "2c", "1/3", "2/3", 0.25], ["Pu", "2d", "2/3", "1/3", 0.25], ["O", "12i", 0.0002, 0.3472, 0.636]], "relaxed_in": "r²SCAN+U (U = 1 eV on Ce, 2.4 eV on Ni and 1 eV on Pu)", "starting_structure": "a calculated one from the Alexandria database"}, "ground_state": {"method": "r²SCAN+U", "program": "dft", "energy_above_hull_meV_per_atom": 164, "magnetic_order": "antiferromagnetic"}, "notes_on_the_results": {"notes": ["In the calculated order, spins are opposed in all of the Ni–Pu pairs at 3.03 Å. The real crystal's pattern can be another.", "It isn't an altermagnet, since an inversion takes one spin's atoms to the other's, which makes the two spins' bands the same at every k-point. None of the orders that were searched is one."]}}